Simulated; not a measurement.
{"material": "perovskite GdScO₃, as a (001) film at 0% biaxial strain", "wanted": "its permittivity, soft modes and gap, as a capacitor's dielectric", "series": ["perovskite AScO₃, as a (001) film at 0% biaxial strain: A changes", "perovskite GdScO₃, as a (001) film under biaxial strain: the strain changes", "perovskite GdScO₃, as a (hkl) film at 0% biaxial strain: the film's plane changes"], "method": "Plane-wave PAW DFT in VASP 6.6.1 (a patched build, r10), at 0 K and without spin, in a neutral periodic cell, Gd₄Sc₄O₁₂. It has a cutoff of 600 eV, mostly the GW potentials, a correction for Pulay stress, and 16 k-points, moved a quarter of a step off Γ. The 4f shell of Gd is held in the core. The learned potential PET-MAD searched for distortions from 34 shaken starts, in 2 orientations, and PBEsol relaxed its lowest minimum. Each functional relaxed the atoms and the lattice itself, and went on downhill wherever a vibration at Γ was unstable, alone or with a strain, whose stiffness was taken from the learned potential. So only distortions with this cell's period were tried. The film is a bulk cell with no surfaces, which can stretch and shear out of its plane. Its strain is counted from the stress-free cell's lattice in the same functional, made cubic at its own volume, and is positive in tension. Force constants are by central differences: along all 57 directions in PBEsol, and along the soft and polar ones (8 in r²SCAN+rVV10 and 8 in the LDA) in the others, with PBEsol's between the rest. Optical permittivities and Born charges are by perturbation theory, which VASP doesn't have for meta-GGAs. So each permittivity that is labelled r²SCAN+rVV10 has that functional's structure and forces, but PBEsol's optical part and Born charges on that structure. For fields of 1 MV/cm, the atoms are relaxed at fixed strain under the field's forces on their zero-field Born charges, with the symmetry that the field leaves. Gaps are on a finer mesh through Γ. A hybrid's is for the r²SCAN+rVV10 structure, as PBEsol's gap there plus the hybrid's change from it on a coarse mesh. The dielectric-dependent hybrid is PBE0 with its share of exact exchange set to 1 over PBEsol's mean optical permittivity there.", "definitions": "Permittivities are relative and at fixed strain, for one domain with classical ions at 0 K, and have no part from moving walls, hopping defects or carriers. a, b and c are the conventional axes of the ideal perovskite structure, as this cell deforms them. Where it shears them, values along a, b and c are along the three perpendicular directions that lie nearest to them. A mean is a third of the trace. A numerical range is for every force constant being 0.1 eV/Å² stiffer or softer, and a permittivity is given as over a value where a direction that carries a dipole is too flat to resolve. The permittivity between two fields is the change in electric displacement over the change in field, each applied to the relaxed cell. An axis's soft mode is the lowest transverse vibration that gives at least a tenth of the ions' permittivity along it, or else the one that gives most. Where several give about a tenth, a slight change in the forces can change which that is. Even with no strain, a film's plane can split equal vibrations, and so their share. Vibrations within 5 per cm of each other count as one. A negative frequency is an imaginary one. A polar distortion is one that allows a polarisation which the ions on their ideal sites wouldn't, and may be only a dopant's off-centring. Shifts are from the nearest ideal sites, less the anions' mean shift. Their polarisation has no part from the electrons, and includes that of the atoms that move around a dopant or vacancy, which isn't ferroelectricity. Space groups hold within 0.012 Å, and coordinations are Hoppe's effective ones. A cell's framework is the bonds of the cations on Sc's sites, up to 1.3 times each one's mean length. The cell counts as its phase while it keeps most of the ideal framework's bonds, gains few others, and keeps roughly its shape, so it may be tilted, distorted, or rebuilt around a dopant.", "known_errors": ["Against measurements, where the first method is judged by marks that were set beforehand. In these checks alone, a cell with any polar distortion counts as having a 1/ε of 0, since none of the measured crystals is ferroelectric.", "1/ε of zirconates, hafnates, scandates and like perovskites at room temperature, in r²SCAN+rVV10, PBEsol and the LDA: 22 values are off by a mean 10%, 13% and 11%, or with signs −2.5%, −8% and −2.3% (mark 20%). That passes.", "1/ε between undoped oxides or their axes, in r²SCAN+rVV10, PBEsol and the LDA: 20 changes are off by 23%, 24% and 26% of their mean size (mark 50%); the sign is right in 20, 20 and 20 of 20 (mark 80%). That passes. Scored again afterwards, with each polar cell's own permittivity: 20 changes are off by 24%, 26% and 26% of their mean size; the sign is right in 20, 19 and 20 of 20.", "Anatase's soft mode under strain, with no measurement on strained rutile, in r²SCAN+rVV10, PBEsol and the LDA: 3 changes are off by 113%, 121% and 62% of their mean size (mark 50%); the sign is right in 3, 3 and 3 of 3 (mark 100%). That misses.", "The permittivity in a field has no check against measurements for such oxides.", "Undoped oxides' soft modes at room temperature, in r²SCAN+rVV10, PBEsol and the LDA: 11 values are off by a mean 17%, 27% and 15%, or with signs −14%, −27% and −9% (mark 15%). That misses.", "Lattice constants from rutile to RuO₂, IrO₂ and SnO₂, in r²SCAN+rVV10, PBEsol and the LDA: 6 changes are off by 10%, 17% and 16% of their mean size (mark 20%); the sign is right in 6, 6 and 6 of 6 (mark 100%). That passes.", "Undoped oxides' lattice constants at room temperature, in r²SCAN+rVV10, PBEsol and the LDA: 12 values are off by a mean 0.2%, 0.3% and 1.2%, or with signs −0.2%, −0.3% and −1.2% (mark 0.5%). That passes.", "Undoped oxides' optical permittivity, which for the first method is PBEsol's on its structure, in r²SCAN+rVV10, PBEsol and the LDA: 7 values are off by a mean 15%, 16% and 15%, or with signs 15%, 16% and 15% (mark 10%). That misses.", "Undoped oxides' gaps, mostly optical ones, in HSE06, the dielectric-dependent hybrid, r²SCAN+rVV10, PBEsol and the LDA: 18 values are off by a mean 8%, 6%, 29%, 42% and 40%, or with signs −2.6%, 3.0%, −29%, −42% and −40% (mark 10%); 11 changes are off by 38%, 20%, 38%, 48% and 43% of their mean size (mark 50%); the sign is right in 10, 11, 10, 9 and 10 of 11 (mark 80%). That passes.", "A ferroelectric cell's permittivity is that of one frozen domain. So a dopant or strain that makes it more polar can lower it here, and yet raise it at room temperature, by bringing the Curie point nearer. No such permittivity has a check against measurements.", "A finer k-mesh moved a soft mode's force constant by up to 0.1 eV/Å² in rutile, anatase and SrTiO₃, which is about 3% of a permittivity of 100, and 30% of one of 1,000. Equivalent axes can differ by as much. Four cases were repeated whole on finer meshes, which moved their gaps by under 1%.", "In the first 63 repeats in Quantum ESPRESSO, with other potentials, PBEsol's 1/ε differed by a median 3%. Soft crystals differed more: KTaO₃'s permittivity was about 330 here and 2,500 there, and BaO's 109 and 75.", "The learned potential slightly favours polar forms. Of the first 135 cells that were searched again from another seed, two ended lower, by 1 and 4 meV per formula unit. "], "static_permittivity_normal_to_the_film": {"r²SCAN+rVV10": 23.3, "PBEsol": 24.4, "LDA": 23.1}, "static_permittivity_along_a_b_c": {"r²SCAN+rVV10": [23.1, 27.1, 23.2], "PBEsol": [24.2, 28.5, 24.3], "LDA": [22.8, 26.1, 23.0]}, "mean_static_permittivity": {"r²SCAN+rVV10": 24.5, "PBEsol": 25.7, "LDA": 23.9}, "principal_static_permittivities": {"r²SCAN+rVV10": [21.4, 24.9, 27.1], "PBEsol": [22.4, 26.1, 28.5], "LDA": [21.1, 24.7, 26.1]}, "optical_permittivity_along_a_b_c": {"PBEsol on the r²SCAN+rVV10 structure": [4.93, 4.67, 4.93], "PBEsol": [4.93, 4.66, 4.93], "LDA": [4.95, 4.68, 4.95]}, "normal to the film": {"static_permittivity's_numerical_range": {"r²SCAN+rVV10": [23.0, 23.6], "PBEsol": [24.1, 24.8], "LDA": [22.8, 23.4]}, "permittivity_between_fields_of_±1_MV_per_cm": {"r²SCAN+rVV10": 23.3, "PBEsol": 24.4, "LDA": 23.0}, "polarisation_gained_in_each_field_uC_per_cm2": {"r²SCAN+rVV10": [1.98, 1.98], "PBEsol": [2.07, 2.07], "LDA": [1.95, 1.95]}, "energy_stored_in_each_field_J_per_cm3": {"r²SCAN+rVV10": [0.99, 0.99], "PBEsol": [1.03, 1.03], "LDA": [0.97, 0.97]}}, "soft_mode_along_a_b_c_per_cm": {"r²SCAN+rVV10": [172, 130, 172], "PBEsol": [168, 127, 168], "LDA": [174, 137, 174]}, "its_share_of_the_ions'_permittivity": {"r²SCAN+rVV10": [0.28, 0.62, 0.27], "PBEsol": [0.27, 0.61, 0.28], "LDA": [0.28, 0.59, 0.28]}, "the_cell's_lowest_and_highest_optical_vibration_per_cm": {"PBEsol": [80, 660]}, "gap_eV": {"r²SCAN+rVV10": 5.05, "PBEsol": 4.48, "LDA": 4.48, "HSE06": 6.33, "dielectric-dependent hybrid": 6.63}, "dielectric-dependent_hybrid's_share_of_exact_exchange": 0.206, "space_group": {"r²SCAN+rVV10": "Pnma", "PBEsol": "Pnma", "LDA": "P2_1/m"}, "a_b_c_A": {"r²SCAN+rVV10": [3.949, 3.949, 3.953], "PBEsol": [3.939, 3.939, 3.942], "LDA": [3.904, 3.904, 3.91]}, "angles_deg": {"r²SCAN+rVV10": [90.0, 87.1, 90.0], "PBEsol": [90.0, 87.1, 90.0], "LDA": [90.0, 87.0, 90.0]}, "volume_per_formula_unit_A3": {"r²SCAN+rVV10": 61.57, "PBEsol": 61.08, "LDA": 59.5}, "mean_polar_shift_of_Sc_along_a_b_c_A": {"r²SCAN+rVV10": [0.0, 0.0, 0.0], "PBEsol": [0.0, 0.0, 0.0], "LDA": [0.0, 0.0, 0.0]}, "mean_angle_at_the_anions_that_join_octahedra_deg": {"r²SCAN+rVV10": 141.2, "PBEsol": 141.0, "LDA": 141.2}, "as_a_film": {"normal_along_a_b_c": [-0.03, 0.0, 1.0], "mean_stress_in_the_plane_GPa": {"r²SCAN+rVV10": -0.1, "PBEsol": -0.1, "LDA": 0.0}, "energy_over_the_stress-free_cell_meV_per_formula_unit": {"r²SCAN+rVV10": 0.2, "PBEsol": 0.1, "LDA": 0.1}}, "what_explains_them_in_r²SCAN+rVV10": {"by_element": {"Gd": {"mean_bond_A": 2.358, "shortest_bond_A": 2.245, "coordination": 6.0, "largest_shift_A": 0.37, "mean_PBEsol_born_charge_along_a_b_c_e": [4.05, 3.51, 4.05]}, "Sc": {"mean_bond_A": 2.094, "shortest_bond_A": 2.077, "coordination": 6.0, "largest_shift_A": 0.0, "mean_PBEsol_born_charge_along_a_b_c_e": [4.09, 3.94, 4.08]}, "O": {"largest_shift_A": 0.73, "mean_PBEsol_born_charge_along_a_b_c_e": [-2.71, -2.48, -2.71]}}, "framework's_bonds": {"ideal": 24, "lost": 0, "new": 0}, "valence_edge": {"over_the_mean_potential_at_the_oxygen_cores_eV": 121.54, "elements'_shares": {"O": 0.95}}, "conduction_edge": {"over_the_mean_potential_at_the_oxygen_cores_eV": 126.59, "elements'_shares": {"Sc": 0.81, "Gd": 0.1, "O": 0.09}}}, "changes": {"from": "perovskite GdScO₃, stress-free", "1000 over the mean static permittivity": {"r²SCAN+rVV10": 0.0, "PBEsol": -0.1, "LDA": 0.1, "methods_agree_on_the_sign": "too close to tell"}, "the gap, in eV": {"r²SCAN+rVV10": 0.0, "PBEsol": -0.01, "LDA": 0.02, "HSE06": 0.0, "dielectric-dependent hybrid": 0.0, "methods_agree_on_the_sign": "too close to tell"}}, "r²SCAN+rVV10_structure": {"cell_A": [[4.15, 0.0, 3.948], [-3.748, 0.0, 3.948], [0.0, -7.898, 0.0]], "fractional_positions": {"Gd": "0.0621 0.0182 0.5000; 0.9379 0.9818 0.0000; 0.5621 0.4816 0.5000; 0.4379 0.5184 0.0000", "Sc": "0.0000 0.5000 0.7500; 0.0000 0.5000 0.2500; 0.5000 0.0000 0.7500; 0.5000 0.0000 0.2500", "O": "0.9490 0.6235 0.5000; 0.0510 0.3765 0.0000; 0.3055 0.3083 0.6857; 0.4491 0.8765 0.5000; 0.3055 0.3083 0.3143; 0.5509 0.1235 0.0000; 0.1945 0.8083 0.8142; 0.1945 0.8083 0.1858; 0.8055 0.1917 0.6858; 0.6945 0.6917 0.8143; 0.8055 0.1917 0.3142; 0.6945 0.6917 0.1857"}}, "notes_on_the_results": {"doubts": ["The functionals end in different space groups, which adds to their differences."]}, "run_times": ["a search with the learned potential PET-MAD, 2 runs (20 atoms): 101 to 115 s each on 16 vCPUs (AMD EPYC).", "PBEsol relaxation in VASP, 4 runs (20 atoms): 90 to 198 s each on 16 vCPUs (AMD EPYC, Intel Xeon).", "PBEsol forces on displaced atoms in VASP, 5 runs (20 atoms): 444 to 713 s each on 16 vCPUs (AMD EPYC, Intel Xeon).", "r²SCAN+rVV10 relaxation in VASP, 2 runs (20 atoms): 463 to 675 s each on 16 vCPUs (AMD EPYC).", "PBEsol permittivity and Born charges by perturbation theory in VASP, 3 runs (20 atoms): 1,004 to 1,264 s each on 16 vCPUs (AMD EPYC, Intel Xeon).", "r²SCAN+rVV10 forces on displaced atoms in VASP, 5 runs (20 atoms): 474 to 754 s each on 16 vCPUs (AMD EPYC, Intel Xeon).", "r²SCAN+rVV10 relaxation under constant forces in VASP (20 atoms): 1,135 s on 16 vCPUs (Intel Xeon).", "r²SCAN+rVV10 levels on a fine mesh in VASP (20 atoms): 282 s on 16 vCPUs (AMD EPYC).", "PBEsol relaxation under constant forces in VASP (20 atoms): 165 s on 16 vCPUs (AMD EPYC).", "PBEsol levels on a fine mesh in VASP, 3 runs (20 atoms): 112 to 200 s each on 16 vCPUs (Intel Xeon).", "LDA relaxation in VASP, 2 runs (20 atoms): 166 to 169 s each on 16 vCPUs (AMD EPYC).", "LDA forces on displaced atoms in VASP, 2 runs (20 atoms): 443 to 716 s each on 16 vCPUs (AMD EPYC).", "LDA permittivity and Born charges by perturbation theory in VASP (20 atoms): 1,093 s on 16 vCPUs (AMD EPYC).", "LDA relaxation under constant forces in VASP (20 atoms): 99 s on 16 vCPUs (AMD EPYC).", "LDA levels on a fine mesh in VASP (20 atoms): 204 s on 16 vCPUs (AMD EPYC).", "HSE06 single point in VASP, 2 runs (20 atoms): 392 to 501 s each on 32 vCPUs (AMD EPYC).", "dielectric-dependent hybrid single point in VASP (20 atoms): 374 s on 32 vCPUs (AMD EPYC)."]}